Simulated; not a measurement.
{"formula": "La2MnZnAs2O2", "space_group": "P-4m2", "property": "relaxed structure and formation energy", "method": {"name": "r²SCAN", "program": "dft", "known_error": "On compounds other than oxides and halides in our tests, it missed measured formation enthalpies by 0.06 eV per atom and volumes by 1.6% on average. Its competing phases and elements may have used any of our builds. Put on one zero, their energies agreed within 0.13 meV per atom in nine of ten, but about one magnetic run in fifty ended in another state."}, "notes": ["A learned potential took the relaxation's first steps, and DFT finished it. No distortion of lower symmetry was looked for, except any that an order of spins or orbitals brings, so the crystal may be unstable against one.", "The hull is built from a list of measured and predicted phases of these elements, in the same method. Most of those were relaxed by a learned potential and then loosely by DFT, which in a few left the potential's cell as it was.", "In our tests the cohesive energies of 22 transition metals missed by 0.4 eV per atom on average, and a compound carries its elements' errors in proportion.", "A label such as O1 counts that element's sites, in the structure's order.", "Our list of phases has no other structure of this formula, so none was compared.", "Its gap is called direct or indirect in the zone of the magnetic cell, which is twice as large as the crystal's primitive cell and folds its bands.", "r²SCAN can choose the wrong magnetic order, or give one to a crystal that really has none."], "caution": "Some of these results are doubtful; see the notes after them.", "structure": {"cell": {"a": 4.101, "c": 9.112}, "sites": [["La", "2g", 0, 0.5, 0.367], ["Mn", "1a", 0, 0, 0], ["Zn", "1b", 0.5, 0.5, 0], ["As", "2g", 0, 0.5, 0.8327], ["O", "1c", 0.5, 0.5, 0.5], ["O", "1d", 0, 0, 0.5]], "relaxed_in": "r²SCAN", "before_relaxation": {"source": "a calculated one from the Open Quantum Materials Database", "space_group": "P-4m2", "cell": {"a": 4.139, "c": 9.038}, "sites": [["La", "2g", 0, 0.5, 0.3679], ["Mn", "1a", 0, 0, 0], ["Zn", "1b", 0.5, 0.5, 0], ["As", "2g", 0, 0.5, 0.8241], ["O", "1c", 0.5, 0.5, 0.5], ["O", "1d", 0, 0, 0.5]]}}, "values": {"formation_energy_eV_per_atom": -2.142, "energy_above_hull_meV_per_atom": 0, "cohesive_energy_eV_per_atom": 5.14, "band_gap_eV": 1.44, "gap_is_direct": false, "least_direct_gap_eV": 1.54, "density_g_per_cm3": 6.28, "volume_Å3_per_atom": 19.15, "magnetic_order": "antiferromagnetic", "kind_of_order_is_decided_in_this_method": true, "net_moment_μB_per_formula_unit": 0.0, "dimensions_of_bonding": 3, "is_polar": false, "nearest_neighbours_Å": {"La–O": 2.38, "Mn–As": 2.56, "Zn–As": 2.56}, "neighbours": {"La": "4 O at 2.38 Å and 4 As at 3.42 Å [LaO₄As₄ square antiprism]", "Mn": "4 As at 2.56 Å and 4 Zn at 2.90 Å [MnAs₄ tetrahedron]", "Zn": "4 As at 2.56 Å and 4 Mn at 2.90 Å [ZnAs₄ tetrahedron]", "As": "2 Mn at 2.56 Å, 2 Zn at 2.56 Å and 4 La at 3.42 Å", "O1": "4 La at 2.38 Å", "O2": "4 La at 2.38 Å"}, "shortest_distances_of_other_pairs_Å": {"La–La": 3.78, "La–Mn": 3.92, "La–Zn": 3.92}, "lowest_mixture_of_other_formulas": [{"formula": "LaMnAsO", "space_group": "P4/nmm", "share_of_atoms": 0.5, "formation_energy_eV_per_atom": -2.198, "structure_is_from": "our own calculations"}, {"formula": "LaZnAsO", "space_group": "P4/nmm", "share_of_atoms": 0.5, "formation_energy_eV_per_atom": -2.086, "structure_is_from": "the Materials Project"}], "energy_above_that_mixture_meV_per_atom": 0}, "notes_on_the_results": {"notes": ["Through its 4 As and 4 O, La shares faces with 4 La, edges with 4 La, 2 Mn and 2 Zn, and corners with 4 La, 4 Mn and 4 Zn. Through its 4 As, Mn shares edges with 4 La and 4 Zn, and corners with 8 La and 4 Mn (Mn–As–Mn 107°). Through its 4 As, Zn shares edges with 4 La and 4 Mn, and corners with 8 La and 4 Zn (Zn–As–Zn 107°).", "The formation energy is relative to double hcp La, antiferromagnetic δ-Mn (lower in r²SCAN than its usual form), hcp Zn, black As (not its usual form) and O₂ molecules.", "Without a U, the gap in r²SCAN of a compound with moments on an open d shell can be several times too narrow."]}, "run_times": {"relaxation_and_ground_state": ["The learned potential PET-OMat, first guess at the structure, which DFT may not use (8 atoms): 11 s on 4 vCPUs (AMD EPYC).", "r²SCAN single point, 11 runs (spin-polarised): from 10 s (8 atoms, 108 k-points, light settings) to 45 s (16 atoms, 147 k-points) on 4 vCPUs (AMD EPYC), summing to 3.2 min.", "r²SCAN relaxation, 2 runs (spin-polarised, 6 steps): 12 s (16 atoms, 32 k-points) and 24 s (8 atoms, 294 k-points) on 16 vCPUs (AMD EPYC).", "r²SCAN single point with band energies, 4 runs (16 atoms, 147 k-points, spin-polarised): from 11 s (bands at 8 k-points) to 22 s (bands at 20 k-points) on 16 vCPUs (AMD EPYC), summing to 66 s.", "Together these used 41 vCPU-minutes."]}}